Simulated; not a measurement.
{"molecule": "SeMe2", "what": "How dimethylselenium ionises, takes up an electron and breaks into ions, in the gas", "formula": "C2H6Se", "ligands": {"Me": "methyl"}, "about": "Each species is calculated as one molecule in vacuum, in its lowest form found. Molecules are chosen to fill series, and some have never been made.", "series": ["The ions of MMe2, in the gas", "The ions of SeMeX, in the gas", "The ions of SeX2, in the gas", "The ions of SeH₂₋ₙMeₙ, in the gas", "The ions of SeMe₂₋ₙ(iPr)ₙ, in the gas", "The ions of SeMe₂₋ₙ(tBu)ₙ, in the gas", "The ions of SeMe₂₋ₙ(CF3)ₙ, in the gas", "The ions of SeMe₂₋ₙ(vinyl)ₙ, in the gas", "The ions of SeMe₂₋ₙPhₙ, in the gas", "The ions of SeMe₂₋ₙ(SiH3)ₙ, in the gas", "The ions of SeMe₂₋ₙClₙ, in the gas", "The ions of SeMe₂₋ₙBrₙ, in the gas", "The ions of SeMe₂₋ₙ(NCO)ₙ, in the gas", "The ions of SeMe₂₋ₙ(NHMe)ₙ, in the gas", "The ions of SeMe₂₋ₙ(SH)ₙ, in the gas", "The ions of SeMe₂₋ₙ(SMe)ₙ, in the gas", "Ions by the loss of Me from MMe2, in the gas", "Ions by the loss of Me from SeMeX, in the gas", "Ions by the loss of X from SeMeX, in the gas", "Ions by the loss of X from SeX2, in the gas"], "method": {"program": "PySCF 2.15.1, with density fitting. Our own code converges most of its orbitals, by direct minimisation, moves the atoms, and does some of its sums in a faster order.", "structures": "Relaxed in ωB97X-D3(BJ) and def2-TZVP (def2-SVP on C and H past 12 atoms), with core potentials beyond Kr, and with diffuse s and p functions for an anion. Differences of its forces gave the harmonic vibrations. Hirshfeld's charges and spins rest on spherical, spin-restricted Hartree–Fock atoms in their ground configurations, with fractional fillings.", "search": "A neutral's shapes, conformers and spins were searched with the learned potential OrbMol-v2, and then with DFT. Each ion was relaxed in its likely spins, first in def2-SVP, from the neutral's structure, from forms that the potential proposed and, with up to 8 atoms, from stretched and bent ones. It's the lowest form that any start reached, even if its bonds changed. Other isomers weren't searched for, and may lie lower.", "energies": "Differences of single points on those structures, with all electrons and scalar relativity (X2C), in x2c-TZVPPall with diffuse s, p and d functions (on H, x2c-TZVPall with a diffuse s). Each electronic state is the lowest found in ωB97X-D3(BJ), and the other methods start from it. Open shells are unrestricted, and so is a singlet where that was found to lower it. The main method is ωB97M-V, whose VV10 term is added after convergence, and B2GP-PLYP is a double hybrid. Each species has the spin that is lowest in ωB97M-V, unless all three other functionals put another lower. PBE0, and r²SCAN more so, tend to spread a hole or an extra electron too widely, which makes such ions too stable. An anion counts only if it holds its electron, in ωB97M-V and at its own structure, since the energy of one that doesn't depends on the basis.", "CCSD(T)": "On BHandHLYP's determinant of the same state, in x2c-QZVPPall with diffuse s to f functions (on H, x2c-TZVPPall with diffuse s and p). The empty orbitals are cut to the natural ones with fillings over about 10⁻⁴, and MP2 adds the rest. The valence is correlated, with the outer core of groups 1 to 12 and the filled d shell of groups 13 and 14. It isn't extrapolated to a complete basis.", "shared_terms": "Every method's value includes the same spin–orbit shift, from two-component X2C with Boettger's screening, in a split-valence basis, with 30% exact and 70% non-collinear Slater exchange, whose spin part is scaled where a transition metal's spin would otherwise change. In tests that scaling itself lowered a state by up to 0.14 eV (2% of an ionisation energy), and which states had it isn't recorded. The shift can also miss much of a degenerate level's lowering, which matters most in small radicals of heavy metals. Adiabatic values and thresholds are for 0 K, with the same unscaled zero-point energies. Vertical ones have none. An affinity is positive where the anion lies below the neutral.", "neutrals_whose_search_was_refined_in_PBE0-D3(BJ)_in_dft": ["SeMe2", "SeMe", "CH3"]}, "checks_against_measurements": ["On 58 measured vertical ionisation energies of main-group molecules (all closed-shell, and mostly halides, hydrides and organics), ωB97M-V is off by a mean of 0.14 eV (1.3%), which passes the limit of 3% that was set beforehand, as do its trends. Its mean signed error is -0.7%, and its largest is 0.64 eV. Its differences between related molecules are 8% off, and 123 of the 123 that are clearly not zero have the right sign. The other methods' mean errors are PBE0-D3(BJ) 2.6% on 58, r²SCAN-D4 3.9% on 58, B2GP-PLYP-D3(BJ) 1.5% on 58, CCSD(T) 0.8% on 57.", "On 34 measured adiabatic ionisation energies of main-group molecules (mostly small hydrides, halides and alkyls, and none of Ga, In, Sn or Zn), ωB97M-V is off by a mean of 0.16 eV (1.6%), which passes the limit of 3% that was set beforehand, as do its trends. It had no case like this one, so this counts as unchecked.", "On 16 measured thresholds of dissociative ionisation (of halomethanes, three hydrides and three carbonyls), ωB97M-V is off by a mean of 0.25 eV (2.1%), which passes the limit of 3% that was set beforehand, as do its trends. It had no case like this one, so this counts as unchecked.", "Vertical affinities and the other thresholds have no check of their own."], "check_of_the_search": "120 of these molecules, of up to 25 atoms, were drawn at random and calculated again from other starts, with twice the search. Of 63 main-group ones, 59 kept their ionisation energies and adiabatic affinity within 0.05 eV (about 0.5% of an ionisation energy), and in 1 a value changed by over 0.2 eV or only one search found the ion. Of 57 with a transition metal, 54 kept their ionisation energies and adiabatic affinity within 0.05 eV (about 0.5% of an ionisation energy), and in none a value changed by over 0.2 eV or only one search found the ion.", "check_in_a_second_code": "Psi4 1.11 repeated ωB97M-V's single points for 56 small molecules drawn at random, from its own first guess and with no search for the electronic state. Of 99 adiabatic ionisation energies and affinities, 88 agree within 0.02 eV (about 0.2% of an ionisation energy, or 1% of an affinity), and 9 differ by over 0.1 eV. In 8 of those Psi4's total energies are the higher, as they would be if it stopped in a higher state. The median difference is 0.3 meV. ", "ionisation": {"vertical_ionisation_energy": {"eV": {"ωB97M-V": 8.28, "PBE0-D3(BJ)": 8.22, "r²SCAN-D4": 8.19, "B2GP-PLYP-D3(BJ)": 8.27, "CCSD(T)": 8.37}, "agreement": "They agree on its sign, and span 0.18 eV (2% of ωB97M-V's).", "of_which_eV": {"spin–orbit": 0.0}}, "adiabatic_ionisation_energy": {"eV": {"ωB97M-V": 8.22, "PBE0-D3(BJ)": 8.15, "r²SCAN-D4": 8.13, "B2GP-PLYP-D3(BJ)": 8.21, "CCSD(T)": 8.31}, "agreement": "They agree on its sign, and span 0.18 eV (2% of ωB97M-V's).", "of_which_eV": {"zero-point": -0.02, "spin–orbit": 0.0}}, "the_ion's_relaxation_from_the_neutral's_structure_in_ωB97M-V_eV": -0.04, "the_orbital_that_is_emptied_in_ωB97M-V": {"percent_on": {"Se 4p": 92, "H 1s": 7}, "rms_radius_Å": 1.5, "without_that_electron_it_is_a": "doublet"}}, "attachment": {"notes": ["At the neutral's structure, SeMe2⁻ isn't bound in these calculations, so no vertical affinity is given.", "No form of SeMe2⁻ was found that holds its electron and lies less than 1 eV above SeMe2, in ωB97X-D3(BJ) and without zero-point energy."]}, "breaking": {"a_threshold_is": "The least energy that an electron has to bring, for two parts at rest in their lowest forms. An ion can appear later than that, since no barrier or rate of breaking is calculated, and attachment happens only at the molecule's resonances, which aren't calculated either. A negative threshold means that the step gives out energy. To break a bond into neutrals or an ion pair, an electron usually has to excite the molecule first, which can take several eV more than the energy given. Only the breaks that are listed were calculated, and another, such as one within a ligand or the loss of H2 or HX, may need less.", "breaks": [{"parts": [{"species": "SeMe", "name": "methylselenium", "spins": {"SeMe": "doublet", "SeMe⁺": "triplet", "SeMe⁻": "singlet"}, "in_ωB97M-V_eV": {"adiabatic ionisation energy": 8.85, "adiabatic electron affinity": 1.65}}, {"species": "CH3", "name": "methyl radical", "spins": {"CH3": "doublet", "CH3⁺": "singlet", "CH3⁻": "singlet"}, "in_ωB97M-V_eV": {"adiabatic ionisation energy": 9.74, "adiabatic electron affinity": 0.05}}], "thresholds": [{"bond dissociation energy at 0 K": "SeMe2 → SeMe + CH3", "eV": {"ωB97M-V": 2.6, "PBE0-D3(BJ)": 2.6, "r²SCAN-D4": 2.44, "B2GP-PLYP-D3(BJ)": 2.55, "CCSD(T)": 2.62}, "agreement": "They agree on its sign, and span 0.18 eV (7% of ωB97M-V's).", "of_which_eV": {"zero-point": -0.27, "spin–orbit": -0.11}}, {"dissociative ionisation": "e⁻ + SeMe2 → SeMe⁺ + CH3 + 2 e⁻", "eV": {"ωB97M-V": 11.44, "PBE0-D3(BJ)": 11.41, "r²SCAN-D4": 11.25, "B2GP-PLYP-D3(BJ)": 11.36, "CCSD(T)": 11.48}, "agreement": "They agree on its sign, and span 0.23 eV (2% of ωB97M-V's).", "of_which_eV": {"zero-point": -0.26, "spin–orbit": -0.01}, "dissociation_energy_of_SeMe2⁺_into_these_in_ωB97M-V_eV": 3.22}, {"dissociative ionisation": "e⁻ + SeMe2 → SeMe + CH3⁺ + 2 e⁻", "eV": {"ωB97M-V": 12.33, "PBE0-D3(BJ)": 12.59, "r²SCAN-D4": 12.59, "B2GP-PLYP-D3(BJ)": 12.32, "CCSD(T)": 12.42}, "agreement": "They agree on its sign, and span 0.27 eV (2% of ωB97M-V's).", "of_which_eV": {"zero-point": -0.22, "spin–orbit": -0.11}, "dissociation_energy_of_SeMe2⁺_into_these_in_ωB97M-V_eV": 4.11}, {"dissociative attachment": "e⁻ + SeMe2 → SeMe⁻ + CH3", "eV": {"ωB97M-V": 0.94, "PBE0-D3(BJ)": 0.96, "r²SCAN-D4": 0.78, "B2GP-PLYP-D3(BJ)": 0.89, "CCSD(T)": 0.89}, "agreement": "They agree on its sign, and span 0.18 eV (19% of ωB97M-V's).", "of_which_eV": {"zero-point": -0.25, "spin–orbit": 0.0}}, {"dissociative attachment": "e⁻ + SeMe2 → SeMe + CH3⁻", "eV": {"ωB97M-V": 2.54, "PBE0-D3(BJ)": 2.67, "r²SCAN-D4": 2.57, "B2GP-PLYP-D3(BJ)": 2.59, "CCSD(T)": 2.56}, "agreement": "They agree on its sign, and span 0.13 eV (5% of ωB97M-V's).", "of_which_eV": {"zero-point": -0.3, "spin–orbit": -0.11}}, {"ion pair": "e⁻ + SeMe2 → SeMe⁻ + CH3⁺ + e⁻", "eV": {"ωB97M-V": 10.68, "PBE0-D3(BJ)": 10.95, "r²SCAN-D4": 10.93, "B2GP-PLYP-D3(BJ)": 10.67, "CCSD(T)": 10.7}, "agreement": "They agree on its sign, and span 0.28 eV (3% of ωB97M-V's).", "of_which_eV": {"zero-point": -0.21, "spin–orbit": 0.0}}]}], "notes": ["In ωB97M-V the lowest dissociative ionisation here is e⁻ + SeMe2 → SeMe⁺ + CH3 + 2 e⁻, at 11.44 eV. It's the lowest in the other methods too.", "In ωB97M-V the lowest dissociative attachment here is e⁻ + SeMe2 → SeMe⁻ + CH3, at 0.94 eV. It's the lowest in the other methods too."]}, "structures": [{"species": "SeMe2", "spin": "singlet", "in_ωB97X-D3(BJ)": {"parts": [{"part": "Se", "count": 1, "Hirshfeld_charge_e": 0.0}, {"part": "Me", "count": 2, "distances_Å": {"Se–C": 1.938}, "Hirshfeld_charge_e": 0.0}], "angles_degrees": {"C–Se–C": [97]}, "zero_point_energy_eV": 2.045, "atoms_Å": "Se 0.000 0.000 0.000; C -1.218 1.233 0.867; H -1.284 2.161 0.300; H -0.815 1.445 1.857; H -2.204 0.781 0.969; C -0.982 -0.153 -1.663; H -1.977 -0.558 -1.480; H -1.055 0.819 -2.150; H -0.428 -0.837 -2.306"}}, {"species": "SeMe2⁺", "spin": "doublet", "⟨S²⟩_in_ωB97M-V": 0.75, "starts_relaxed": {"by the learned potential": 14, "by DFT": 2}, "in_ωB97X-D3(BJ)": {"parts": [{"part": "Se", "count": 1, "Hirshfeld_charge_e": 0.56, "Hirshfeld_spin": 0.85}, {"part": "Me", "count": 2, "distances_Å": {"Se–C": 1.914}, "Hirshfeld_charge_e": 0.22, "Hirshfeld_spin": 0.08}], "angles_degrees": {"C–Se–C": [100]}, "zero_point_energy_eV": 2.021, "atoms_Å": "Se 0.000 0.000 0.000; C -1.169 1.213 0.909; H -1.237 2.130 0.320; H -0.747 1.409 1.893; H -2.153 0.745 0.989; C -0.943 -0.177 -1.657; H -1.939 -0.571 -1.443; H -1.021 0.812 -2.113; H -0.379 -0.859 -2.292"}}], "run_times": ["ωB97X-D3(BJ) relaxations of a neutral species, with its vibrations, and its single points in four functionals and with spin–orbit coupling, and its ions at that structure, its Hartree–Fock orbitals and its dipole in small fields, in PySCF, 3 runs (4 to 9 atoms): 35 to 220 s each on 4 vCPUs (AMD EPYC, Intel Xeon).", "CCSD(T) in a quadruple-zeta basis, in PySCF, 8 runs (4 to 9 atoms): 9 to 166 s each on 4 vCPUs (AMD EPYC, Intel Xeon).", "search over the ions' shapes, conformers and spins, with the learned potential OrbMol-v2, 3 runs (4 to 9 atoms): 20 to 24 s each on 4 vCPUs (AMD EPYC).", "ωB97X-D3(BJ) relaxations of a cation, with its vibrations, and its single points in four functionals and with spin–orbit coupling, in PySCF, 3 runs (4 to 9 atoms): 17 to 443 s each on 4 vCPUs (AMD EPYC).", "ωB97X-D3(BJ) relaxations of an anion, in PySCF (9 atoms): 276 s on 4 vCPUs (AMD EPYC).", "ωB97X-D3(BJ) relaxations of an anion, with its vibrations, and its single points in four functionals and with spin–orbit coupling, in PySCF, 2 runs (4 to 5 atoms): 29 to 137 s each on 4 vCPUs (AMD EPYC)."]}